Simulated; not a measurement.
{"formula": "NiGeTaO6", "space_group": "P4_2nm", "property": "dielectric response", "method": {"name": "r²SCAN+U (U = 2.4 eV on Ni) finite displacements for the vibrations and the Born charges, by forces and Berry phases, and HSE06 perturbation theory for the electronic permittivity, at 0 K, in its magnetic order and averaged over that order's domains", "program": "dft", "known_error": "In our tests of this method on magnetic insulators in which HSE06 gave a value, most of them with a U, the electronic permittivity was typically 5% from the measured one (12 crystals, whose mean errors reached 10%), and the static one typically 7% (15, many measured at room temperature, whose mean errors reached 21%)."}, "notes": ["Perturbation theory here doesn't take r²SCAN with spin, so the electronic permittivity is HSE06's, on the same structure.", "The indices and the reflectance, at normal incidence, hold well below the gap and above the vibrations, and the polarisability is by Clausius and Mossotti's relation. A single permittivity is a mean over directions, and the single index and the reflectance follow from the mean electronic permittivity. The principal indices are listed lowest first, and the birefringence is their spread.", "Tensors have x along a and y in the plane of a and b, and a Born tensor is that of the atom at its site's listed position, with a row for each direction of the field. An element's sites are numbered in the structure's order.", "The listed frequencies are harmonic, at Γ and transverse, with each degenerate set given once. Stability away from Γ wasn't calculated.", "The static permittivity is for a cell that keeps its shape, so it leaves out any part from a piezoelectric strain.", "The values leave out spin–orbit coupling.", "The remaining notes are on the crystal's structure and ground state.", "In our tests on oxides, the gap in r²SCAN with a U missed measured ones by 0.5 eV on average, and was about as often too wide as too narrow.", "r²SCAN+U can choose the wrong magnetic order, or give one to a crystal that really has none."], "caution": "Some of these results are doubtful; see the notes after them.", "values": {"static_permittivity": 18.1, "electronic_permittivity": 5.75, "ionic_permittivity": 12.4, "refractive_index": 2.4, "principal_refractive_indices": [2.318, 2.318, 2.548], "birefringence": 0.23, "reflectance_below_the_gap": 0.169, "electronic_polarisability_Å3_per_formula_unit": 13.5, "static_permittivity_tensor": [[18.4, 0, 0], [0, 18.4, 0], [0, 0, 17.6]], "electronic_permittivity_tensor": [[5.37, 0, 0], [0, 5.37, 0], [0, 0, 6.49]], "born_charges_e": [{"site": "Ni", "mean": 2.46, "tensor": [[2.27, -0.83, 0], [-0.83, 2.27, 0], [0, 0, 2.85]]}, {"site": "Ge", "mean": 4.61, "tensor": [[4.47, -1.25, 0], [-1.25, 4.47, 0], [0, 0, 4.89]]}, {"site": "Ta", "mean": 7.09, "tensor": [[6.6, -1.28, 0], [-1.28, 6.6, 0], [0, 0, 8.08]]}, {"site": "O1", "mean": -2.51, "tensor": [[-2.25, -0.98, 0.43], [-0.98, -2.25, 0.43], [0.48, 0.48, -3.01]]}, {"site": "O2", "mean": -2.29, "tensor": [[-2.44, -1.2, 0.03], [-1.2, -2.44, 0.03], [-0.19, -0.19, -1.99]]}, {"site": "O3", "mean": -2.29, "tensor": [[-1.98, -0.88, -0.21], [-0.88, -1.98, -0.21], [-0.45, -0.45, -2.91]]}], "infrared_active_frequencies_cm-1": [81, 185, 193, 248, 257, 276, 305, 324, 328, 347, 445, 450, 482, 486, 504, 551, 558, 566, 660, 684, 701, 832], "permittivity_that_each_adds": [0.19, 0.76, 1.67, 0.76, 1.45, 0.1, 0.65, 0.8, 1.36, 0.2, 2.46, 0.01, 0.07, 0.11, 0.09, 0.08, 0.19, 1.1, 0.08, 0.23, 0.01, 0.0], "other_optical_frequencies_cm-1": [146, 153, 228, 243, 270, 308, 365, 397, 431, 443, 521, 621, 679, 701, 843], "highest_polar_longitudinal_frequency_cm-1": 833}, "structure": {"cell": {"a": 4.573, "c": 8.815}, "sites": [["Ni", "2a", 0, 0, 0], ["Ge", "2a", 0, 0, 0.3324], ["Ta", "2a", 0, 0, 0.6689], ["O", "4c", 0.1914, 0.1914, 0.4928], ["O", "4c", 0.1887, 0.1887, 0.1703], ["O", "4c", 0.2046, 0.2046, 0.8304]], "relaxed_in": "r²SCAN+U (U = 2.4 eV on Ni)", "starting_structure": "a calculated one from the Alexandria database"}, "ground_state": {"method": "r²SCAN+U", "program": "dft", "energy_above_hull_meV_per_atom": 99, "magnetic_order": "ferromagnetic"}, "notes_on_the_results": {"notes": ["Of the 12.4 that the ions add to the mean permittivity, 2.46 comes from the vibration at 445 cm⁻¹ (kinetic energy 65% O and 25% Ni), 1.67 from that at 193 cm⁻¹ (40% Ta, 23% O, 21% Ge and 16% Ni) and 1.45 from that at 257 cm⁻¹ (37% Ge, 33% Ni and 28% O). The lowest vibration that adds 0.1 or more is at 81 cm⁻¹ (77% Ta and 17% Ge), and adds 0.19. The polar vibrations' mean frequency, weighted by what each adds and taken over inverse squares, is 263 cm⁻¹.", "The lowest optical vibration's kinetic energy is 77% Ta and 17% Ge, and the highest one's 99% O.", "Where the gap without exact exchange is narrow or closed, as it is here, HSE06's electronic permittivity can be far off.", "A comparison in PBEsol, with a U of 6.2 eV on Ni, on the crystal relaxed again, gave no result. In PBEsol+U the crystal has no gap, so it screens a steady field completely. That relaxation, and any run in PBEsol with phonons or Berry phases, count in this record's times, but not in its values.", "The remaining notes are on the crystal's structure and ground state.", "A distortion to a lower symmetry strains the crystal by up to 1.1% and shifts atoms by up to 0.07 Å, which is averaged out in the structure that is given."]}, "run_times": {"this_property": ["r²SCAN+U finite-difference Γ-point phonons with their ground state (18 atoms, 192 k-points, spin-polarised): 28 min on 16 vCPUs (Intel Xeon).", "r²SCAN+U single point with Berry-phase polarisation, 55 runs (18 atoms, 320 k-points, spin-polarised): 38 s to 2.5 min each on 16 vCPUs, summing to 73 min.", "HSE06 single point (18 atoms, 48 k-points, spin-polarised): 5.7 min on 16 vCPUs (Intel Xeon).", "HSE06 DFPT permittivity and Born charges with their ground state (18 atoms, 48 k-points, further k-points of its own for the field's response, spin-polarised): 11 min on 32 vCPUs (Intel Xeon).", "PBEsol+U single point, 2 runs (36 atoms, 24 k-points, spin-polarised): 46 to 62 s each on 4 vCPUs (Intel Xeon).", "PBEsol+U single point (18 atoms, 448 k-points, spin-polarised): 40 s on 16 vCPUs (Intel Xeon).", "PBEsol+U search for the lowest filling of the orbitals (36 atoms, 8 k-points, spin-polarised, light settings): 2.1 min on 4 vCPUs (Intel Xeon).", "PBEsol+U relaxation, 2 runs (36 atoms, spin-polarised): 3.3 min (108 k-points, 10 steps) and 4.0 min (224 k-points, 4 steps) on 16 vCPUs (Intel Xeon).", "PBEsol+U single point with band energies, 2 runs (18 atoms, 448 k-points, spin-polarised): 33 s (bands at 20 k-points) and 82 s (bands at 305 k-points) on 16 vCPUs (Intel Xeon).", "Together these used 37 vCPU-hours."]}}